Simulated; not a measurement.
{"formula": "Sc5PtAg4", "space_group": "P4/mmm", "property": "Bader charges", "method": {"name": "r²SCAN, with Bader's analysis of the density", "program": "our DFT code", "known_error": "In our tests on over 100 crystals, our DFT code's and VASP's mean charges of an element differed by 0.01 e in the median, and by about 0.3 e at most, in perchlorates, where our DFT code's match a calculation with all the electrons."}, "notes": ["Sites are numbered by element in the order of the structure's list, and are given only where an element's atoms differ by 0.05 e or more.", "A Bader charge is not an oxidation state: in a salt it's usually smaller, and in an alloy it also counts how the atoms share the space.", "Our own script averages the atoms' charges, and gives any maximum of the density on a bond between two like atoms of a non-metal or metalloid to those atoms.", "Electrons between the atoms, as in an electride, count as an atom's unless the density has a maximum there.", "The values leave out spin–orbit coupling."], "values": {"mean_charges_e": {"Sc": 1.58, "Pt": -1.94, "Ag": -1.49}, "charges_of_unlike_sites_e": {"Sc1": 1.55, "Sc2": 1.55, "Sc3": 1.62, "Ag1": -1.54, "Ag2": -1.43}, "mean_basin_volumes_Å3": {"Sc": 11.7, "Pt": 27.6, "Ag": 27.1}}, "structure": {"cell": {"a": 3.381, "c": 17.013}, "sites": [["Sc", "1a", 0, 0, 0], ["Sc", "2g", 0, 0, 0.2034], ["Sc", "2g", 0, 0, 0.4083], ["Pt", "1d", 0.5, 0.5, 0.5], ["Ag", "2h", 0.5, 0.5, 0.101], ["Ag", "2h", 0.5, 0.5, 0.3046]], "relaxed_in": "r²SCAN", "starting_structure": "a calculated one from the Alexandria database"}, "ground_state": {"method": "r²SCAN", "program": "our DFT code", "energy_above_hull_meV_per_atom": 27, "magnetic_order": "none"}, "run_times": {"this_property": ["Our DFT code, r²SCAN single point with Bader charges (10 atoms, 484 k-points): 28 s on 4 vCPUs (AMD EPYC)."]}}